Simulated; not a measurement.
{"material": "amorphous SiO₂/largely crystalline HfO₂ with an oxide layer of 75% V and 25% Ca", "family": "dipole layers between amorphous silica and largely crystalline hafnia", "design": {"dopant": "Ca", "codopant": "V", "share": 75}, "added_cations_1e14_per_cm2": {"Ca": 1.81, "V": 5.44}, "method": "Learned potentials made this structure. NEP89 quenched the two films, and PET-MAD relaxed them, and then, with every mass set to 25 u, melted the middle of the stack at 5000 K, held it at 3200 K for 4.5 ps, cooled it to 1400 K in 9 ps and then to 100 K, and relaxed it. r²SCAN at 500 eV (PAW, Γ point, dipole correction) then relaxed it for up to 12 steps, towards 0.12 eV/Å. Atoms tagged 0 stayed where the potentials put them, and those tagged 2 moved as one body. The undoped stacks' and crystalline oxides' values were calculated beforehand in the DFT code, with the same PAW files. A threshold shift is the vacuum step of a blank, which is the same stack with a layer of HfO₂, less this stack's.", "check_against_measurements": "This method missed its check: for six elements, differences between mean shifts were 0.32 V off, where 0.25 was allowed and predicting no change gives 0.44. That supports a large change's direction, and not its size. The other quantities are unchecked. No measured shift was compared for Ca. No measured shift was compared for V.", "limits": "There is no silicon channel, gate metal or fixed charge, and the layer was put at the interface by hand. The potentials have no explicit long-range electrostatics. PET-MAD's energies favour large dipoles more than r²SCAN's do, so it probably exaggerates differences between layers. The slab's free faces can set its gap. The melt's height is fixed by an assumed volume for each oxide, which the added thickness mostly repeats.", "note": "This is one small glass. Its step scatters from glass to glass by 0.6 to 1.2 V, depending on the layer, so only the mean of many is a prediction. A state's shares are as the DFT code divides it among the atoms, and another division would give other shares.", "zero_of_the_shifts": "The blank only adds HfO₂ to HfO₂, which should shift nothing, yet its vacuum step lies 0.26 ± 0.05 V from that of the stack with no layer, for an unknown cause. So the zero of these shifts is unsure by about that much, and those from the blank were mostly more negative than the measured ones.", "threshold_shift_of_all_cells_V": {"mean": -0.392, "standard_error": 0.072, "cells": 125, "mean_from_the_stack_with_no_layer": -0.116}, "r2SCAN": {"vacuum_step_hafnia_less_silica_eV": 0.607, "slab_gap_eV": 0.78, "highest_filled_state_shares": {"O": 0.95, "Si": 0.0, "Hf": 0.04, "V": 0.0, "Ca": 0.0}, "lowest_empty_state_shares": {"O": 0.26, "Si": 0.01, "Hf": 0.0, "V": 0.73, "Ca": 0.0}, "threshold_shift_V": -2.178, "largest_force_left_eV_per_angstrom": 0.117, "dopants": {"Ca": {"effective_coordination_number": 4.52, "oxygen_bond_angstrom": 2.336, "share_of_its_oxygens_on_Si": 0.1, "share_of_its_oxygens_on_Hf": 0.5}, "V": {"effective_coordination_number": 3.73, "oxygen_bond_angstrom": 1.699, "share_of_its_oxygens_on_Si": 0.27, "share_of_its_oxygens_on_Hf": 0.41}}, "Si_O_Si_bridges": 45, "oxygens_on_one_Si": 6, "O_O_bonds": 0}, "structure_from_the_learned_potentials": {"cell_angstrom": [10.5, 10.5, 30.0], "elements": "O Si Si O O Si Si O O Si O O O O O O Si Si O O O O O Si O O O O O Si O O Si Si Si O O O O O Si O Si O O Si O Si O O O O O O Si Si Si O Si O Si O O O O O Si Si Si O O O O O O O Hf O O Hf Hf O Hf O Hf O O Hf O O O Hf O O Hf O Hf O O Hf O O O O Hf O O O Hf Hf O O O Hf O Hf O Hf O O O Hf O Hf O Hf O O O Hf O O Hf O O Hf O Hf O O O Hf O O O V O O O V V O O O O V O O O O Ca O Ca V O O V O O", "tags": "0111011010010010000011001111000001011000110100110100011000110100110110001221211212112121121222211112112222122112222121112112211212111221221121221111111111111111111111111", "positions_angstrom": [[3.617, 1.126, 7.542], [0.294, 2.224, 11.392], [8.227, 1.122, 11.908], [8.029, 0.995, 10.312], [2.63, 7.328, 5.715], [6.982, 5.411, 11.825], [2.984, 1.372, 11.61], [6.095, 4.151, 5.952], [7.838, 9.856, 16.906], [1.507, 3.139, 6.338], [9.418, 0.23, 6.169], [2.124, 8.346, 10.225], [2.141, 4.634, 6.099], [0.182, 6.115, 6.161], [6.052, 2.738, 10.263], [10.441, 2.784, 6.005], [6.279, 2.517, 6.142], [1.749, 6.162, 6.491], [7.219, 9.412, 7.02], [8.988, 1.961, 8.092], [3.01, 10.301, 11.91], [9.406, 2.218, 12.251], [2.459, 2.173, 5.441], [8.832, 9.543, 7.121], [6.162, 4.118, 12.338], [4.56, 8.387, 11.2], [7.457, 5.972, 13.306], [2.704, 5.308, 12.306], [9.32, 8.074, 6.725], [2.61, 7.685, 8.811], [4.846, 8.746, 6.482], [6.202, 2.205, 7.741], [6.778, 5.261, 6.942], [6.586, 7.182, 14.044], [9.443, 6.507, 7.097], [0.092, 1.229, 10.13], [6.828, 1.606, 12.537], [1.699, 2.822, 7.933], [9.465, 6.393, 8.728], [7.808, 2.2, 5.69], [8.548, 8.62, 12.494], [5.994, 6.308, 10.899], [3.26, 8.761, 6.258], [8.686, 7.865, 11.033], [5.09, 1.649, 5.426], [9.194, 1.832, 6.467], [2.888, 1.601, 10.014], [3.026, 8.766, 11.52], [9.324, 9.931, 8.62], [8.343, 5.272, 10.926], [3.969, 6.852, 9.124], [2.619, 8.9, 7.736], [6.53, 4.688, 8.442], [9.698, 8.145, 13.527], [5.777, 2.633, 11.842], [3.077, 2.262, 8.569], [6.088, 8.315, 7.388], [6.265, 6.781, 6.898], [9.278, 6.5, 10.343], [1.591, 1.868, 12.277], [3.602, 1.123, 5.911], [4.284, 2.146, 12.148], [8.343, 5.433, 6.598], [1.749, 6.509, 8.099], [5.018, 6.766, 13.76], [8.76, 10.209, 12.408], [5.746, 3.326, 8.819], [9.25, 0.902, 9.271], [5.179, 7.423, 10.068], [5.972, 8.356, 9.021], [3.092, 10.142, 5.408], [4.138, 3.494, 8.669], [5.785, 0.924, 19.365], [0.246, 7.892, 22.568], [0.294, 9.643, 24.523], [6.897, 9.66, 20.983], [1.66, 9.641, 23.048], [0.849, 7.399, 18.567], [9.222, 2.306, 20.634], [6.909, 2.635, 23.067], [0.186, 7.64, 20.444], [5.498, 0.89, 22.578], [0.297, 3.636, 17.513], [9.666, 2.53, 16.208], [9.501, 4.386, 24.159], [4.302, 9.079, 20.03], [8.353, 9.639, 24.588], [8.553, 4.409, 20.357], [2.333, 2.93, 17.196], [8.02, 4.384, 22.78], [3.944, 4.42, 18.958], [6.909, 6.136, 23.066], [3.096, 9.64, 24.583], [8.355, 6.139, 24.588], [1.66, 2.64, 23.046], [9.181, 10.496, 19.308], [2.776, 6.083, 19.242], [3.254, 0.537, 16.148], [6.662, 4.314, 18.873], [6.912, 9.637, 23.062], [9.401, 6.196, 20.615], [1.458, 4.552, 18.97], [5.539, 2.635, 24.539], [5.494, 4.384, 22.58], [1.659, 6.142, 23.048], [2.775, 7.892, 22.764], [2.906, 0.807, 19.284], [8.024, 7.887, 22.775], [9.499, 7.888, 24.158], [1.23, 6.87, 16.644], [6.846, 5.894, 20.955], [5.495, 7.88, 22.58], [8.354, 2.634, 24.592], [9.501, 0.888, 24.157], [5.54, 6.133, 24.539], [9.322, 0.838, 17.281], [0.244, 4.39, 22.567], [0.279, 0.979, 20.356], [5.16, 2.546, 17.083], [6.881, 2.906, 20.971], [0.296, 2.641, 24.524], [7.608, 1.017, 20.128], [6.694, 7.866, 18.557], [4.242, 4.389, 24.161], [5.539, 9.637, 24.529], [2.687, 2.85, 19.312], [1.698, 6.488, 20.933], [2.778, 0.889, 22.762], [9.28, 4.241, 18.585], [4.242, 7.888, 24.161], [0.118, 4.846, 13.213], [1.49, 2.512, 20.914], [4.402, 0.567, 20.596], [2.774, 4.393, 22.764], [0.295, 6.139, 24.525], [5.834, 7.862, 20.395], [0.248, 0.895, 22.566], [4.244, 0.888, 24.159], [7.754, 1.892, 18.077], [4.17, 2.666, 20.738], [8.026, 0.887, 22.772], [5.33, 4.393, 20.456], [3.097, 2.64, 24.575], [3.097, 6.142, 24.58], [9.76, 7.749, 16.28], [0.986, 5.068, 11.884], [1.458, 8.488, 15.381], [10.036, 10.385, 15.579], [1.005, 9.605, 20.86], [6.677, 3.211, 17.51], [6.739, 8.573, 16.974], [0.32, 5.162, 16.196], [2.57, 7.93, 12.851], [0.29, 6.368, 10.969], [7.045, 8.438, 13.11], [3.572, 2.163, 16.179], [3.063, 7.017, 17.499], [0.395, 1.665, 18.399], [4.44, 6.348, 20.396], [7.239, 3.967, 16.174], [9.061, 4.326, 14.911], [3.52, 2.804, 14.71], [3.338, 9.504, 17.822], [10.309, 8.792, 15.115], [2.572, 6.159, 14.906], [5.275, 9.209, 16.724], [3.302, 6.487, 13.523], [6.949, 7.353, 15.579], [0.65, 3.72, 10.828]]}, "structure_after_r2SCAN": {"cell_angstrom": [10.5, 10.5, 30.0], "elements": "O Si Si O O Si Si O O Si O O O O O O Si Si O O O O O Si O O O O O Si O O Si Si Si O O O O O Si O Si O O Si O Si O O O O O O Si Si Si O Si O Si O O O O O Si Si Si O O O O O O O Hf O O Hf Hf O Hf O Hf O O Hf O O O Hf O O Hf O Hf O O Hf O O O O Hf O O O Hf Hf O O O Hf O Hf O Hf O O O Hf O Hf O Hf O O O Hf O O Hf O O Hf O Hf O O O Hf O O O V O O O V V O O O O V O O O O Ca O Ca V O O V O O", "tags": "0111011010010010000011001111000001011000110100110100011000110100110110001221211212112121121222211112112222122112222121112112211212111221221121221111111111111111111111111", "positions_angstrom": [[3.617, 1.126, 7.542], [0.266, 2.223, 11.391], [8.184, 1.13, 11.888], [7.993, 1.004, 10.286], [2.63, 7.328, 5.715], [6.976, 5.409, 11.799], [2.958, 1.382, 11.612], [6.095, 4.151, 5.952], [7.671, 9.798, 16.83], [1.507, 3.139, 6.338], [9.418, 0.23, 6.169], [2.135, 8.354, 10.219], [2.141, 4.634, 6.099], [0.182, 6.115, 6.161], [6.042, 2.743, 10.26], [10.441, 2.784, 6.005], [6.279, 2.517, 6.142], [1.749, 6.162, 6.491], [7.219, 9.412, 7.02], [8.988, 1.961, 8.092], [3.036, 10.312, 11.891], [9.361, 2.232, 12.218], [2.459, 2.173, 5.441], [8.832, 9.543, 7.121], [6.158, 4.122, 12.32], [4.552, 8.369, 11.207], [7.44, 5.978, 13.268], [2.686, 5.333, 12.273], [9.32, 8.074, 6.725], [2.61, 7.685, 8.811], [4.846, 8.746, 6.482], [6.202, 2.205, 7.741], [6.778, 5.261, 6.942], [6.554, 7.169, 14.02], [9.443, 6.507, 7.097], [0.069, 1.227, 10.127], [6.785, 1.602, 12.518], [1.699, 2.822, 7.933], [9.465, 6.393, 8.728], [7.808, 2.2, 5.69], [8.537, 8.622, 12.469], [5.994, 6.292, 10.857], [3.26, 8.761, 6.258], [8.648, 7.868, 10.999], [5.09, 1.649, 5.426], [9.194, 1.832, 6.467], [2.866, 1.609, 10.01], [3.024, 8.772, 11.528], [9.324, 9.931, 8.62], [8.338, 5.265, 10.907], [3.969, 6.852, 9.124], [2.619, 8.9, 7.736], [6.53, 4.688, 8.442], [9.744, 8.173, 13.432], [5.746, 2.644, 11.838], [3.077, 2.262, 8.569], [6.088, 8.315, 7.388], [6.265, 6.781, 6.898], [9.269, 6.502, 10.344], [1.548, 1.829, 12.274], [3.602, 1.123, 5.911], [4.247, 2.185, 12.129], [8.343, 5.433, 6.598], [1.749, 6.509, 8.099], [4.985, 6.776, 13.712], [8.715, 10.215, 12.365], [5.746, 3.326, 8.819], [9.231, 0.9, 9.274], [5.175, 7.424, 10.07], [5.972, 8.356, 9.021], [3.092, 10.142, 5.408], [4.138, 3.494, 8.669], [5.509, 0.864, 19.248], [-0.063, 7.835, 22.487], [-0.014, 9.586, 24.442], [6.579, 9.618, 20.893], [1.352, 9.584, 22.967], [0.542, 7.357, 18.489], [8.934, 2.265, 20.574], [6.601, 2.578, 22.986], [-0.092, 7.61, 20.38], [5.189, 0.833, 22.497], [0.027, 3.634, 17.486], [9.414, 2.525, 16.137], [9.192, 4.329, 24.078], [4.047, 9.004, 19.88], [8.044, 9.582, 24.507], [8.295, 4.388, 20.336], [2.077, 2.9, 17.086], [7.712, 4.328, 22.699], [3.669, 4.37, 18.903], [6.6, 6.079, 22.985], [2.787, 9.583, 24.502], [8.046, 6.082, 24.507], [1.351, 2.584, 22.964], [8.903, 10.477, 19.227], [2.529, 6.039, 19.213], [3.124, 0.591, 15.954], [6.359, 4.272, 18.749], [6.604, 9.58, 22.981], [9.127, 6.164, 20.562], [1.208, 4.516, 18.892], [5.23, 2.578, 24.458], [5.185, 4.327, 22.499], [1.35, 6.085, 22.967], [2.467, 7.835, 22.683], [2.681, 0.747, 19.14], [7.715, 7.83, 22.694], [9.191, 7.831, 24.077], [1.019, 6.85, 16.635], [6.582, 5.815, 20.858], [5.186, 7.824, 22.498], [8.045, 2.578, 24.511], [9.193, 0.831, 24.076], [5.231, 6.076, 24.458], [9.085, 0.844, 17.226], [-0.065, 4.333, 22.486], [-0.018, 0.942, 20.308], [4.905, 2.582, 16.97], [6.586, 2.853, 20.869], [-0.012, 2.584, 24.443], [7.314, 0.981, 20.045], [6.501, 7.821, 18.498], [3.934, 4.332, 24.079], [5.23, 9.58, 24.448], [2.425, 2.774, 19.229], [1.407, 6.449, 20.854], [2.469, 0.832, 22.681], [8.993, 4.218, 18.534], [3.934, 7.831, 24.079], [0.094, 4.839, 13.203], [1.226, 2.443, 20.82], [4.143, 0.489, 20.495], [2.465, 4.336, 22.683], [-0.013, 6.082, 24.444], [5.558, 7.807, 20.327], [-0.06, 0.838, 22.485], [3.935, 0.831, 24.078], [7.483, 1.868, 17.977], [3.894, 2.58, 20.646], [7.718, 0.83, 22.691], [5.056, 4.318, 20.383], [2.788, 2.583, 24.494], [2.788, 6.085, 24.499], [9.62, 7.78, 16.133], [0.968, 5.068, 11.887], [1.407, 8.521, 15.438], [9.92, 10.408, 15.533], [0.72, 9.563, 20.779], [6.44, 3.21, 17.394], [6.591, 8.5, 16.918], [0.112, 5.15, 16.139], [2.532, 7.952, 12.851], [0.277, 6.37, 10.963], [7.043, 8.431, 13.105], [3.336, 2.236, 16.044], [2.83, 6.999, 17.487], [0.136, 1.666, 18.341], [4.18, 6.286, 20.35], [7.006, 3.979, 16.057], [8.878, 4.349, 14.893], [3.302, 2.941, 14.59], [3.192, 9.517, 17.636], [10.279, 8.845, 15.054], [2.5, 6.169, 14.869], [5.123, 9.08, 16.551], [3.259, 6.497, 13.513], [6.914, 7.273, 15.554], [0.648, 3.712, 10.832]]}, "run_times": ["melt and quench of 2 cells with the learned potential PET-MAD, 64 runs (169 atoms): 3,159 to 12,857 s each on 4 vCPUs (AMD EPYC, Intel Xeon).", "r²SCAN relaxation, 128 runs (169 atoms): 112 to 1,063 s each on 16 vCPUs (AMD EPYC, Intel Xeon).", "HSE06 single point, 4 runs (169 atoms): 953 to 1,256 s each on 16 vCPUs (AMD EPYC, Intel Xeon)."]}